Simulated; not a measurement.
{"formula": "Cs2AgNdI6", "space_group": "P-3m1", "property": "effective masses", "method": {"name": "r²SCAN+rVV10 without spin–orbit coupling or phonons, as the bare bands' conductivity masses, averaged over each edge's carriers at 300 K", "program": "Our DFT code and BoltzTraP2 26.3.1", "known_error": "We have no test with 4f electrons in the core, and in our tests against HSE06 with spin–orbit coupling, r²SCAN's mean masses were 8% off for the electrons of 12 semiconductors and 13% off for the holes of nine, which were mostly too light."}, "notes": ["A carrier's mass is the harmonic mean over directions.", "The distance to the next band is the least at one k-point, among the states within 0.1 eV of the edge.", "Spin–orbit coupling on its heavy atoms can change the masses markedly.", "Real 4f levels, which are left out, can lie within the gap, and then take the place of a band edge.", "Coordinates of k are in the reciprocal axes of the conventional cell.", "The remaining notes are on the crystal's structure and ground state.", "Nd is calculated as trivalent, with its 4f electrons held in the core, so their moment and levels are left out. Its PAW file is pslibrary's, regenerated with an added f projector that was set by agreement with VASP.", "r²SCAN+rVV10 puts Cu's and Ag's filled d levels too high, so such a compound's gap is typically 1 to 2 eV too narrow, and can close.", "With spin–orbit coupling a gap in r²SCAN+rVV10 is usually too narrow, so it needn't be nearer the real one than the gap without.", "The ground state's values with spin–orbit coupling are our DFT code's without it, plus the changes that VASP finds in r²SCAN, since our DFT code can't add it with our PAW files that hold 4f electrons in the core."], "caution": "The crystal's structure or ground state is in some doubt; see the notes after the results.", "values": {"electron_mass_mₑ": 0.82, "electron_masses_by_direction_mₑ": {"in the ab plane": 0.56, "along c": 8.9}, "electron_density_of_states_mass_mₑ": 1.6, "effective_density_of_conduction_states_at_300_K_per_cm3": 5.1e+19, "conduction_bottom_at": "near k = (0, 0, 0.17)", "distance_to_the_next_conduction_band_eV": 0.33, "hole_mass_mₑ": 1.7, "hole_masses_by_direction_mₑ": {"in the ab plane": 1.3, "along c": 4.0}, "hole_density_of_states_mass_mₑ": 6.8, "effective_density_of_valence_states_at_300_K_per_cm3": 4.4e+20, "valence_top_at": "near k = (0.33, 0, 0.39)", "distance_to_the_next_valence_band_eV": 0.0}, "structure": {"cell": {"a": 8.401, "c": 7.026}, "sites": [["Cs", "2d", "1/3", "2/3", 0.253], ["Ag", "1a", 0, 0, 0], ["Nd", "1b", 0, 0, 0.5], ["I", "6i", 0.1733, 0.8267, 0.7557]], "relaxed_in": "r²SCAN+rVV10", "starting_structure": "a calculated one from the Alexandria database"}, "ground_state": {"method": "r²SCAN+rVV10", "program": "our DFT code", "energy_above_hull_meV_per_atom": 5, "magnetic_order_without_4f_moments": "none"}, "notes_on_the_results": {"notes": ["The remaining notes are on the crystal's structure and ground state.", "The ground state's band edges weren't searched for again with spin–orbit coupling, so its gap with that may be too wide."]}, "run_times": {"this_property": ["Our DFT code, r²SCAN+rVV10 single point with band energies, 2 runs (10 atoms, 36 k-points): 23 s (bands at 24 k-points) and 25 s (bands at 2 k-points) on 4 vCPUs (Intel Xeon).", "Our DFT code, r²SCAN+rVV10 single point with band energies, 5 runs (10 atoms, 36 k-points): from 7 s (bands at 32 k-points) to 34 s (bands at 320 k-points) on 16 vCPUs, summing to 1.7 min.", "BoltzTraP2, band interpolation and Boltzmann transport (10 atoms, 6 bands, 420 irreducible k-points): 14 s on 4 vCPUs (Intel Xeon).", "Together these used 32 vCPU-minutes."]}}